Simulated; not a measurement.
{"subject": "GaAs with Hg on 3.12% of the Ga sites (6.9×10²⁰ cm⁻³)", "series": ["Dopants on 3.12% of the Ga sites of GaAs (6.9×10²⁰ cm⁻³)", "Hg on Ga in GaAs"], "host": {"name": "GaAs", "space_group": "F-43m", "conventional_vectors_ang": {"a": [5.668, 0.0, 0.0], "b": [0.0, 5.668, 0.0], "c": [0.0, 0.0, 5.668]}, "about": "Its lattice was relaxed beforehand in our DFT code, with r²SCAN.", "conduction_edge_at": "Γ", "valence_edge_at": "Γ"}, "cell": {"about": "One neutral dopant in a periodic cell with the undoped lattice, so the dopants form an ordered array, all of them substitutional, with no pairs, clusters or compensating defects. It doesn't show whether so much can be dissolved, or how much of it would be active in a real sample. In particular, one neutral dopant can't form a negative DX centre by taking another's electron.", "formula": "Ga31As32Hg", "nearest_dopants_apart_ang": 11.3, "vectors_ang": [[11.336, 0.0, 0.0], [0.0, 11.336, 0.0], [0.0, 0.0, 11.336]]}, "structure": {"method": "r²SCAN in VASP 6.6.1 (our patched build), on a k-mesh of 3×3×3, through Γ, with our own optimiser. PBEsol first relaxed 6 starts with no symmetry in a cell of 64 atoms: the dopant on its site, with its neighbours moved out or in, with a bond broken in either of two ways, and shaken. r²SCAN then relaxed the lowest few there, each with the symmetry that it nearly had, and the best once more with no symmetry and a bond stretched. A form with less symmetry is taken only if it's lower by about 0.03 eV. In r²SCAN, a dopant whose valence differs from the replaced atom's began with a moment, and unless one is given lost it, or was lower without it. A hybrid's own relaxation, which wasn't run, might trap a carrier that this leaves free.", "site": "Ga site, beside 4 As", "point_group": "-43m", "keeps_the_site's_symmetry": true, "dopant's_move_ang": 0.0, "bonds_ang": ["As 2.581", "As 2.581", "As 2.581", "As 2.581"], "the_replaced_atom's_bonds_ang": ["As 2.454", "As 2.454", "As 2.454", "As 2.454"], "atoms_near_the_dopant_ang": ["Hg 0.000 0.000 0.000", "As -1.490 1.490 -1.490", "As -1.490 -1.490 1.490", "As 1.490 1.490 1.490", "As 1.490 -1.490 -1.490", "Ga 0.017 2.850 2.850", "Ga -0.017 2.850 -2.851", "Ga -0.017 -2.851 2.850", "Ga 0.017 -2.851 -2.851", "Ga 2.850 0.017 2.850", "Ga 2.850 -0.017 -2.851", "Ga 2.850 2.850 0.017", "Ga 2.850 -2.851 -0.017", "Ga -2.851 -0.017 2.850", "Ga -2.851 0.017 -2.851", "Ga -2.851 2.850 -0.017", "Ga -2.851 -2.851 0.017"]}, "lattice_strain": {"method": "r²SCAN in VASP 6.6.1 (our patched build): the doped cell's stress, less the undoped cell's and corrected for the plane waves' cutoff and the forces left on its atoms, over the host's stiffness. This is the strain that would free the cell, to first order, averaged over the dopant's orientations. It includes the free carriers' own effect. The bands below are at the undoped lattice, and the gap's further change is the undoped host's under this strain, in r²SCAN.", "known_error": "Against measured lattices, for 17 dopants in Si, Ge, diamond, GaAs, GaSb and two oxides, the median error in the strain over the dopants' density was 0.25 Å³, or 9%, with every sign right, which passed our check. In those oxides, Nb's in SrTiO₃ was 1% too large, and Sn's in In₂O₃ 37% too small. It has no layered host.", "mean_linear_strain_percent": 0.221, "linear_strain_over_the_dopants'_density_ang3": 3.22, "gap's_further_change_eV": -0.053}, "bands": {"method": "Each method is a self-consistent run in VASP 6.6.1 (our patched build) on the structure above, with a Gaussian smearing of 0.08 eV and no spin–orbit coupling. Our own script unfolds its orbitals by projecting them on the host's Bloch states. A doped cell's band edge is where most of the weight of the host's edge state has gone, so the dopant's own states may lie in the gap beyond it. Where the dopant splits degenerate states, an edge or valley is the mean of those that fold onto one k-point of the cell. Changes are from the same cell with no dopant, and an edge's own shift is against the mean potential at the cores of the host's atoms beyond the dopant's neighbours. A share on an atom is that of the weight within all the atoms' spheres. Carriers count as free where over half of their orbital (or 35%, if that gives a whole number of them) lies on the host's few states nearest the edge, or nearly all on its nearest dozen, and the edge itself holds some. Two filled orbitals that share one such state evenly count as one. The plane waves reach 430 eV, with the PAW files As_GW, Ga_d_GW and Hg. The undoped host's Fermi surface for that many carriers comes from fine k-meshes of its primitive cell, in the same method, at 0 K, and gives the rigid bands' values. The unfolded band's shift and slope at 4 pairs of k-points then give the values with the dopant, and those with the same carriers in a uniform background in its place. Those points lie away from the array's Bragg planes, on HSE06's surface for the nearest of 0.5, 1, 2 or 3 carriers in the cell. An ordered array also slows an orbital just by mixing in the host's states that it folds nearby, as a random alloy wouldn't. So the slope is divided by that which the same mixture of up to 14 of the nearest would have in the rigid bands. The Fermi level and the edges keep the array's repulsion between those states, except among nearly level ones, whose mean is taken. The optical mass is ne²/ε₀ωp², with ωp unscreened, so a measured plasma edge lies lower by about √ε∞. It has no enhancement by phonons. None of these functionals has the carriers' dynamical screening, which narrows a real doped crystal's gap, and only the hybrid has part of their exchange. The absorption edge is the lowest vertical transition that the carriers don't block, whether or not it's allowed, with no excitons or band tails. The band that holds no carriers is taken to shift as its edge does. The array folds host states near the valence edge onto each other, and the dopant's self-consistent potential mixes them. The scattering potential is the root-mean-square matrix element between those that first become nearly level, about 0.27 eV from the edge and 0.55 Å⁻¹ apart, times the cell's volume. Where a second band is nearly level at the same wavevector, the mean includes the element with it too, which may be zero by symmetry. In the Born approximation the rate of scattering between them goes as its square. It isn't a mobility, and says nothing of scattering between other states. It's left out where the dopant mixes them strongly with further levels.", "known_error": "The masses missed our check against measured plasma energies: for 10 pairs of host and dopant, HSE06's median error was 32%, and the meta-GGAs' 19 to 34%. In HSE06, Mo in In₂O₃ got no mass, and counts as a miss. P in Ge was within 1%, Sn in In₂O₃ about 10% too light, C in GaAs 45% too heavy, and Nb in SrTiO₃ 65% too light. Two labs' masses for Al in ZnO themselves differ by a factor of 1.8. The rise of the absorption edge, or of the Fermi level over the valence edge, missed our check: for 10 donors in oxides and GaN, HSE06's was always above the measured one, by a median of 0.24 eV, or 82%, and the meta-GGAs' by 0.23 to 0.29 eV. It had the right order in 39 of the 41 pairs of one lab's samples that differ by over 0.05 eV. The gap's narrowing by carriers missed our check: for Si in β-Ga₂O₃ and Zn in GaAs, HSE06 gave only about 12% of that inferred from measurements, and the meta-GGAs about 5%. In our tests on F in ZnO and Al in Si, a cutoff of 620 eV with finer grids moved the meta-GGAs' change of gap, Fermi level and mass by at most 1%. For Al in 54 atoms of Si, a finer k-mesh moved HSE06's by 3%, 1% and under 1%. The array's shape matters. For 147 dopants in two shapes of cell, scaled to one concentration, r²SCAN's change of gap differed by a median of 0.012 eV (28% of it), and for one in ten by over 0.04 eV, or more than its own size. Between two shapes of cell, for 120 donors and acceptors in r²SCAN, the dopant's effect on the Fermi level differed by a median of 0.006 eV (2% of its depth), and for one in ten by over 0.04 eV (9%). Its effect on the mass differed by under 4% of the mass for nine in ten. ", "HSE06, a screened hybrid": {"k_mesh": "2×2×2, shifted off Γ", "spin": "It was run without spin.", "outcome": "Each dopant gives 1 free hole to the host's valence band, or 6.9×10²⁰ cm⁻³.", "undoped_gap_eV": 1.304, "gap_change_eV": -0.125, "conduction_edge": {"shift_eV": 0.041, "weight_kept_percent": 97, "on_the_dopant_percent": 0.4}, "valence_edge": {"shift_eV": 0.166, "weight_kept_percent": 90, "on_the_dopant_percent": 4.3, "split_between": [{"shift_eV": -0.683, "weight_percent": 9}, {"shift_eV": 0.166, "weight_percent": 89}]}, "next_valleys": [{"band": "conduction", "at": "L", "from_the_edge_when_undoped_eV": 0.411, "change_eV": 0.016}], "free_holes": {"with_the_dopant": {"fermi_level_below_the_valence_edge_eV": 0.211, "fermi_level_below_the_conduction_edge_eV": 1.39, "absorption_edge's_rise_eV": 0.268, "optical_mass_in_electron_masses": 0.399, "unscreened_plasma_energy_eV": 1.54}, "undoped_in_a_uniform_background": {"gap_change_eV": -0.017, "fermi_level_below_the_valence_edge_eV": 0.232, "absorption_edge's_rise_eV": 0.397, "optical_mass_in_electron_masses": 0.395, "unscreened_plasma_energy_eV": 1.55}, "undoped_with_rigid_bands": {"fermi_level_below_the_valence_edge_eV": 0.228, "absorption_edge's_rise_eV": 0.41, "optical_mass_in_electron_masses": 0.397, "unscreened_plasma_energy_eV": 1.54, "states_at_the_fermi_level_per_eV_cm3": 4.7e+21}}, "band_at_the_fermi_surface": {"slope_over_the_undoped_band's": 0.99, "at_each_pair_of_k_points": [1.0, 1.0, 0.99, 0.99], "with_only_the_seven_nearest_put_down_to_the_array": 0.94, "with_the_array's_own_slowing": 0.88, "weight_kept_percent": 80, "on_the_dopant_percent": 5.4, "mostly_in_its_shell": "p", "on_the_replaced_atom_when_undoped_percent": 0.9}, "scattering_potential_for_holes_eV_ang3": 110.0}, "r²SCAN, a meta-GGA": {"k_mesh": "6×6×6, shifted off Γ", "spin": "It was started with a moment, and lost it.", "outcome": "Each dopant gives 1 free hole to the host's valence band, or 6.9×10²⁰ cm⁻³.", "gap_change_eV": -0.106, "conduction_edge": {"shift_eV": 0.042, "weight_kept_percent": 97, "on_the_dopant_percent": 0.5}, "valence_edge": {"shift_eV": 0.148, "weight_kept_percent": 89, "on_the_dopant_percent": 4.7, "split_between": [{"shift_eV": -0.646, "weight_percent": 9}, {"shift_eV": 0.148, "weight_percent": 89}]}, "next_valleys": [{"band": "conduction", "at": "L", "from_the_edge_when_undoped_eV": 0.409, "change_eV": 0.017}], "free_holes": {"with_the_dopant": {"fermi_level_below_the_valence_edge_eV": 0.203, "fermi_level_below_the_conduction_edge_eV": 1.023, "absorption_edge's_rise_eV": 0.281, "optical_mass_in_electron_masses": 0.409, "unscreened_plasma_energy_eV": 1.52}, "undoped_in_a_uniform_background": {"gap_change_eV": 0.006, "fermi_level_below_the_valence_edge_eV": 0.224, "absorption_edge's_rise_eV": 0.414, "optical_mass_in_electron_masses": 0.404, "unscreened_plasma_energy_eV": 1.53}, "undoped_with_rigid_bands": {"fermi_level_below_the_valence_edge_eV": 0.225, "absorption_edge's_rise_eV": 0.409, "optical_mass_in_electron_masses": 0.402, "unscreened_plasma_energy_eV": 1.53, "states_at_the_fermi_level_per_eV_cm3": 4.7e+21}, "rigid_bands'_change_with_spin_orbit_coupling": {"fermi_level's_depth_eV": 0.097, "optical_mass_percent": 24}}, "band_at_the_fermi_surface": {"slope_over_the_undoped_band's": 0.98, "at_each_pair_of_k_points": [0.99, 0.98, 0.98, 0.98], "with_only_the_seven_nearest_put_down_to_the_array": 0.92, "with_the_array's_own_slowing": 0.86, "weight_kept_percent": 78, "on_the_dopant_percent": 6.0, "mostly_in_its_shell": "p", "on_the_replaced_atom_when_undoped_percent": 0.9}, "scattering_potential_for_holes_eV_ang3": 100.0}, "TASK, a meta-GGA made for band gaps": {"k_mesh": "6×6×6, shifted off Γ", "spin": "It was started with a moment, and lost it.", "outcome": "Each dopant gives 1 free hole to the host's valence band, or 6.9×10²⁰ cm⁻³.", "gap_change_eV": -0.133, "conduction_edge": {"shift_eV": 0.035, "weight_kept_percent": 96, "on_the_dopant_percent": 0.4}, "valence_edge": {"shift_eV": 0.168, "weight_kept_percent": 88, "on_the_dopant_percent": 5.0, "split_between": [{"shift_eV": -0.672, "weight_percent": 10}, {"shift_eV": 0.168, "weight_percent": 88}]}, "next_valleys": [{"band": "conduction", "at": "L", "from_the_edge_when_undoped_eV": 0.337, "change_eV": 0.02}], "free_holes": {"with_the_dopant": {"fermi_level_below_the_valence_edge_eV": 0.211, "fermi_level_below_the_conduction_edge_eV": 1.628, "absorption_edge's_rise_eV": 0.252, "optical_mass_in_electron_masses": 0.403, "unscreened_plasma_energy_eV": 1.53}, "undoped_in_a_uniform_background": {"gap_change_eV": 0.009, "fermi_level_below_the_valence_edge_eV": 0.235, "absorption_edge's_rise_eV": 0.418, "optical_mass_in_electron_masses": 0.396, "unscreened_plasma_energy_eV": 1.55}, "undoped_with_rigid_bands": {"fermi_level_below_the_valence_edge_eV": 0.236, "absorption_edge's_rise_eV": 0.41, "optical_mass_in_electron_masses": 0.394, "unscreened_plasma_energy_eV": 1.55, "states_at_the_fermi_level_per_eV_cm3": 4.6e+21}}, "band_at_the_fermi_surface": {"slope_over_the_undoped_band's": 0.98, "at_each_pair_of_k_points": [0.99, 0.98, 0.98, 0.97], "with_only_the_seven_nearest_put_down_to_the_array": 0.92, "with_the_array's_own_slowing": 0.86, "weight_kept_percent": 77, "on_the_dopant_percent": 6.4, "mostly_in_its_shell": "d", "on_the_replaced_atom_when_undoped_percent": 0.8}, "scattering_potential_for_holes_eV_ang3": 110.0}, "LAK, a meta-GGA made for gaps and bonding": {"k_mesh": "6×6×6, shifted off Γ", "spin": "It was started with a moment, and lost it.", "outcome": "Each dopant gives 1 free hole to the host's valence band, or 6.9×10²⁰ cm⁻³.", "gap_change_eV": -0.137, "conduction_edge": {"shift_eV": 0.035, "weight_kept_percent": 95, "on_the_dopant_percent": 0.4}, "valence_edge": {"shift_eV": 0.172, "weight_kept_percent": 86, "on_the_dopant_percent": 5.6, "split_between": [{"shift_eV": -0.601, "weight_percent": 12}, {"shift_eV": 0.172, "weight_percent": 86}]}, "next_valleys": [{"band": "conduction", "at": "L", "from_the_edge_when_undoped_eV": 0.269, "change_eV": 0.021}], "free_holes": {"with_the_dopant": {"fermi_level_below_the_valence_edge_eV": 0.194, "fermi_level_below_the_conduction_edge_eV": 1.471, "absorption_edge's_rise_eV": 0.229, "optical_mass_in_electron_masses": 0.429, "unscreened_plasma_energy_eV": 1.49}, "undoped_in_a_uniform_background": {"gap_change_eV": 0.0, "fermi_level_below_the_valence_edge_eV": 0.221, "absorption_edge's_rise_eV": 0.393, "optical_mass_in_electron_masses": 0.421, "unscreened_plasma_energy_eV": 1.5}, "undoped_with_rigid_bands": {"fermi_level_below_the_valence_edge_eV": 0.222, "absorption_edge's_rise_eV": 0.393, "optical_mass_in_electron_masses": 0.419, "unscreened_plasma_energy_eV": 1.5, "states_at_the_fermi_level_per_eV_cm3": 4.9e+21}}, "band_at_the_fermi_surface": {"slope_over_the_undoped_band's": 0.98, "at_each_pair_of_k_points": [0.99, 0.98, 0.98, 0.97], "with_only_the_seven_nearest_put_down_to_the_array": 0.9, "with_the_array's_own_slowing": 0.83, "weight_kept_percent": 74, "on_the_dopant_percent": 7.1, "mostly_in_its_shell": "p", "on_the_replaced_atom_when_undoped_percent": 0.9}, "scattering_potential_for_holes_eV_ang3": 120.0}, "agreement": "The methods agree on the number of free carriers. At the undoped lattice the gap narrows in HSE06, r²SCAN, TASK and LAK. Against the rigid bands', the optical mass changes by no more than 8% in HSE06, r²SCAN, TASK and LAK."}, "run_times": ["PBEsol relaxation of a doped cell in VASP, 6 runs (64 atoms): 189 to 481 s each on 8 vCPUs (AMD EPYC, Intel Xeon).", "r²SCAN relaxation of a doped cell in VASP, 3 runs (64 atoms): 547 to 4,960 s each on 32 vCPUs (AMD EPYC, Intel Xeon).", "r²SCAN bands of the doped cell in VASP, 2 runs (64 atoms): 844 to 1,774 s each on 32 vCPUs (Intel Xeon).", "r²SCAN stress of the doped cell in VASP (64 atoms): 3,017 s on 32 vCPUs (AMD EPYC).", "r²SCAN stress of the undoped cell in VASP (64 atoms): 769 s on 32 vCPUs (AMD EPYC).", "r²SCAN bands of the undoped cell in VASP (64 atoms): 922 s on 32 vCPUs (AMD EPYC).", "r²SCAN bands of the undoped cell with carriers in a uniform background in VASP (64 atoms): 942 s on 32 vCPUs (AMD EPYC).", "TASK bands of the doped cell in VASP (64 atoms): 2,342 s on 32 vCPUs (Intel Xeon).", "TASK bands of the undoped cell in VASP (64 atoms): 847 s on 32 vCPUs (AMD EPYC).", "TASK bands of the undoped cell with carriers in a uniform background in VASP (64 atoms): 1,055 s on 32 vCPUs (AMD EPYC).", "LAK bands of the doped cell in VASP (64 atoms): 1,891 s on 32 vCPUs (AMD EPYC).", "LAK bands of the undoped cell in VASP (64 atoms): 983 s on 32 vCPUs (AMD EPYC).", "LAK bands of the undoped cell with carriers in a uniform background in VASP (64 atoms): 703 s on 32 vCPUs (Intel Xeon).", "HSE06 bands of the doped cell in VASP (64 atoms): 6,310 s on 32 vCPUs (Intel Xeon).", "HSE06 bands of the undoped cell in VASP (64 atoms): 6,472 s on 32 vCPUs (AMD EPYC).", "HSE06 bands of the undoped cell with carriers in a uniform background in VASP (64 atoms): 5,517 s on 32 vCPUs (AMD EPYC)."]}